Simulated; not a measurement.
{"formula": "La3In2Ga", "space_group": "P-3m1", "property": "plasma frequency and Fermi velocity", "method": {"name": "r²SCAN", "program": "The DFT code and BoltzTraP2 26.3.1", "known_error": "In our tests on 28 metals, its plasma frequencies missed the measured ones by 13% in the median and were mostly too high, most of all in the magnets Fe and FeSn, at 1.7 and 2.6 times the measured."}, "notes": ["BoltzTraP2 interpolated the bands from 394 irreducible k-points. The sums over the Fermi surface are at 300 K, without spin–orbit coupling. The plasma frequency is Drude's, unscreened. All electrons are taken to have one mean free path λ, which isn't calculated. Correlations that make electrons heavier are left out."], "structure": {"cell": {"a": 5.505, "c": 6.77}, "sites": [["La", "1a", 0, 0, 0], ["La", "2d", "1/3", "2/3", 0.3498], ["In", "2d", "1/3", "2/3", 0.8454], ["Ga", "1b", 0, 0, 0.5]], "relaxed_in": "r²SCAN", "starting_structure": "a calculated one from the Alexandria database"}, "values": {"plasma_frequency_eV": 3.19, "rms_fermi_velocity_1e5_m_per_s": 5.15, "resistivity_times_mean_free_path_1e-16_ohm_m2": 29.4, "lowest_plasma_frequency_eV": 3.14, "highest_plasma_frequency_eV": 3.27, "resistivity_times_mean_free_path_along_best_axis_1e-16_ohm_m2": 29.3, "resistivity_times_mean_free_path_along_worst_axis_1e-16_ohm_m2": 29.8}, "ground_state": {"method": "r²SCAN", "program": "dft", "energy_above_hull_meV_per_atom": 52, "magnetic_order": "none"}, "notes_on_the_results": {"notes": ["The plasma frequency is 3.14 eV in the ab plane and 3.27 along c, with a root mean square of 3.19. On their own k-mesh, these sums have 0.43 states per eV and atom at the Fermi level.", "The resistivity times λ is 29.3 × 10⁻¹⁶ Ω m² in the ab plane and 29.8 along c, with a harmonic mean of 29.4."]}, "run_times": {"this_property": ["r²SCAN single point with band energies, 2 runs (6 atoms, 288 k-points): 15 s (bands at 60 k-points) and 17 s (bands at 131 k-points) on 4 vCPUs (AMD EPYC).", "r²SCAN single point with band energies, 3 runs (6 atoms, 288 k-points): from 11 s (bands at 394 k-points) to 16 s (bands at 320 k-points) on 16 vCPUs (AMD EPYC), summing to 40 s.", "BoltzTraP2, band interpolation and Boltzmann transport, 3 runs (6 atoms, 5 bands): from 7 s (60 irreducible k-points) to 9 s (394 irreducible k-points) on 4 vCPUs (AMD EPYC), summing to 24 s.", "Together these used 14 vCPU-minutes."]}}